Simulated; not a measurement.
{"formula": "FeSc2S4", "space_group": "Fd-3m", "property": "surface energy and band edges", "of": {"face": "(1 0 0)", "terminations": ["half a plane of Fe, with Sc2S4 at 1.32 Å beneath it as cut", "half a plane of Fe, with Sc2S4 at 1.32 Å beneath it as cut"]}, "method": {"name": "r²SCAN on a slab", "program": "dft", "known_error": "Magnets with a gap are untested, and on ten faces of other crystals ionisation energies were on average 0.8 eV too low in r²SCAN and 0.4 eV off in HSE06, and up to 1.7 and 1.1 too low."}, "notes": ["Those differ slightly, which adds to the error of any difference between the runs, and can by itself fail a check.", "The slab was started in the crystal's magnetic order, and no other was tried at the face.", "The moments are sizes, for each element's outermost atoms, however deep those lie. Each is within a sphere whose radius is about 0.4 of its atom's shortest bond, so a change in that bond at the face changes the value by that alone.", "The cut leaves half of one plane on each side, and a face that ends in a whole plane can have very different values.", "The cut breaks 7.3 Sc–S (2.58 Å) and 3.6 Fe–S (2.35 Å) bonds per nm², for the two new faces together.", "The slab's two sides end in the same planes, but their atoms may lie differently, so its energy and stress are their means, and any pair of numbers has one for each.", "The slab's atoms weren't shaken in DFT, so any distortion that orders the orbitals at the face may have been missed. In our tests with a U on six faces whose ions have a choice of orbitals, shaking lowered two surface energies, by 12 and 23%.", "The slab is bare and stoichiometric. A learned potential (PET-OMat) chose its cut and starting positions, from which r²SCAN relaxed it, with its middle held. A reconstruction may have been missed.", "The remaining notes are on the crystal's structure and ground state.", "r²SCAN can choose the wrong magnetic order, or give one to a crystal that really has none."], "caution": "Some of these results are doubtful; see the notes after them.", "values": {"mean_surface_energy_J_per_m2": 0.55, "ionisation_energy_eV": [4.81, 4.81], "electron_affinity_eV": [4.59, 4.58], "mean_tensile_surface_stress_averaged_over_directions_N_per_m": 0.7, "outer_atoms_move_out_from_slab_middle_A": [{"Fe": -1.61}, {"Fe": -1.61}], "moment_within_spheres_of_topmost_atoms_μB": [{"Fe": 3.31}, {"Fe": 3.25}], "their_moment_within_spheres_in_the_crystal_μB": [{"Fe": 3.34}, {"Fe": 3.34}]}, "structure": {"origin_choice": 2, "cell": {"a": 10.501}, "sites": [["Fe", "8a", 0.125, 0.125, 0.125], ["Sc", "16d", 0.5, 0.5, 0.5], ["S", "32e", 0.2544, 0.2544, 0.2544]], "relaxed_in": "r²SCAN", "starting_structure": "a measured one from the Crystallography Open Database", "slab": {"atoms": 112, "thickness_A": 21.1, "surface_cell": {"a": 7.4, "b": 14.81, "gamma": 90.0}}}, "ground_state": {"method": "r²SCAN", "program": "dft", "energy_above_hull_meV_per_atom": 29, "magnetic_order": "antiferromagnetic"}, "notes_on_the_results": {"notes": ["Relaxing forms new Fe–S bonds of 2.41 Å in place of severed ones.", "It moves Fe atoms by up to 2.2 Å, so the values are of a face that has rearranged, and may no longer end as it was cut.", "A calculation of the band edges in HSE06 failed.", "The crystal itself has a stress across the face that comes to 0.4 N/m, so the surface stress may be off by about as much.", "Another cut of this face, which the learned potential puts about as low or lower, wasn't calculated to the end or failed a check.", "The remaining notes are on the crystal's structure and ground state.", "In its magnetic order, a distortion strains the crystal by up to 0.5% and shifts atoms by up to 0.02 Å, which is averaged out in the structure that is given.", "Calculated moments can open a gap as narrow as this crystal's in one that is really a metal, as r²SCAN's do in TaSe₂, though a real gap may also be wider."]}, "run_times": {"this_property": ["The learned potential PET-OMat, first guess at the structure, which DFT may not use (28 atoms): 9 s on 4 vCPUs (Intel Xeon).", "The learned potential PET-OMat, screening and relaxations of candidate slabs, 4 runs: from 72 s (at most 96 atoms, 1 face) to 5.4 min (at most 200 atoms, 3 faces) on 16 vCPUs (AMD EPYC), summing to 11 min.", "r²SCAN single point, 18 runs (spin-polarised): from 27 s (28 atoms, 60 k-points) to 12 min (112 atoms, 8 k-points, cell with vacuum) on 16 vCPUs (AMD EPYC), summing to 54 min.", "r²SCAN single point, 2 runs (spin-polarised, cell with vacuum): 5.9 min (112 atoms, 32 k-points) and 8.1 min (84 atoms, 48 k-points) on 32 vCPUs (AMD EPYC).", "r²SCAN relaxation in a fixed cell, 6 runs (spin-polarised, cell with vacuum): from 2.9 min (56 atoms, 9 k-points, 6 steps) to 13 min (112 atoms, 6 k-points, 7 steps) on 16 vCPUs (AMD EPYC), summing to 35 min.", "r²SCAN single point with band energies, 3 runs (spin-polarised): from 27 s (28 atoms, 32 k-points, bands at 1 k-point) to 16 min (112 atoms, 8 k-points, bands at 17 k-points, cell with vacuum) on 16 vCPUs (AMD EPYC), summing to 24 min.", "r²SCAN single point with band energies (28 atoms, 18 k-points, bands at 1 k-point, spin-polarised): 49 s on 4 vCPUs (AMD EPYC).", "r²SCAN single point with band energies (84 atoms, 48 k-points, bands at 14 k-points, spin-polarised, cell with vacuum): 7.4 min on 32 vCPUs (AMD EPYC).", "HSE06 single point with band energies (28 atoms, 18 k-points, bands at 2 k-points, spin-polarised): 95 s on 32 vCPUs (AMD EPYC).", "HSE06 single point, with its SCF unconverged, 2 runs (56 atoms, 6 k-points, spin-polarised, cell with vacuum): 9.8 to 16 min each on 32 vCPUs (AMD EPYC).", "HSE06 single point, unfinished (56 atoms, 6 k-points, spin-polarised, cell with vacuum): 5.0 h on 32 vCPUs (AMD EPYC).", "r²SCAN relaxation in a fixed cell (84 atoms, 20 k-points, spin-polarised, cell with vacuum, 5 steps): 3.8 h on 16 vCPUs (AMD EPYC).", "HSE06 single point (56 atoms, 6 k-points, spin-polarised, cell with vacuum): 17 min on 16 vCPUs (AMD EPYC).", "Together these used 285 vCPU-hours.", "These runs were for 4 cuts of its faces together."]}}